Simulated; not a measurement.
{"formula": "La2NiSnO6", "space_group": "P2_1/c", "property": "phonon spectrum", "method": {"name": "harmonic phonons by finite displacements in r²SCAN+U", "program": "The DFT code for the forces and phonopy 4.13 for the interpolation, with our own scripts for the force constants and sums", "known_error": "In our tests of r²SCAN on magnetic insulators, mostly with a U, the highest optical frequency at Γ, without any longitudinal shift, was typically 1% from the measured one and at worst 35% (17 crystals), and the entropy, which lacks the spins' part, up to 22% too low (4)."}, "notes": ["The force constants are from frozen waves at 8 distinct wavevectors, on a superlattice that is at least 11 Å across.", "Its magnetic state has less symmetry than its space group, as has any distortion that comes with it, which can split modes, and where it makes two kinds of one named point, the softer is listed.", "The LO–TO splitting is from Born charges and ε∞ found by perturbation theory with PBEsol+U, on the crystal as relaxed in PBEsol+U, with a U of 6.2 eV on Ni, so the longitudinal modes and the highest frequency are less sure than the rest.", "The sums over the modes are given whether or not the crystal survives to each temperature, and leave out anharmonicity, thermal expansion and the spins' part.", "An instability between the calculated wavevectors could be missed, as could a weak one to a uniform strain.", "The Debye temperature is that of a Debye spectrum with the same mean frequency, and can lie far from the usual one, which rests on the sound waves.", "The dispersion's lines are in the reciprocal axes of the conventional cell, and run from Γ up to the wave that doubles the primitive cell. A point with * is interpolated, which is least sure for the lowest branches, and can make a real mode imaginary. At ζ = 0 the longitudinal modes have their shift for that direction. The moments make some equivalent directions unlike. Each line is only one of those, and its indices don't say which.", "Wavevectors q are in the reciprocal axes of the conventional cell.", "The values leave out spin–orbit coupling.", "The remaining notes are on the crystal's structure and ground state.", "In our tests on oxides of divalent Mn or Ni, the gap in r²SCAN with a U was mostly too narrow, by up to 1.8 eV.", "r²SCAN+U can choose the wrong magnetic order, or give one to a crystal that really has none."], "structure": {"cell": {"a": 5.632, "b": 5.738, "c": 9.773, "beta": 124.9}, "sites": [["La", "4e", 0.238, 0.0449, 0.7493], ["Ni", "2a", 0, 0, 0], ["Sn", "2d", 0.5, 0, 0.5], ["O", "4e", 0.1593, 0.2043, 0.4516], ["O", "4e", 0.2471, 0.7087, 0.4502], ["O", "4e", 0.3439, 0.0269, 0.2516]], "relaxed_in": "r²SCAN+U (U = 2.4 eV on Ni)", "starting_structure": "a calculated one from the Alexandria database"}, "values": {"has_imaginary_modes": false, "highest_frequency_cm-1": 649, "optical_frequencies_at_gamma_cm-1": [83, 94, 103, 109, 112, 129, 131, 145, 145, 146, 148, 154, 157, 159, 171, 173, 196, 208, 210, 224, 232, 239, 244, 246, 252, 253, 264, 274, 275, 293, 294, 305, 319, 330, 341, 348, 348, 357, 384, 399, 405, 409, 436, 452, 461, 465, 484, 492, 543, 544, 548, 556, 562, 570, 599, 636, 649], "frequencies_at_zone_boundary_cm-1": {"q = (0, 0, 1/2)": [61, 61, 66, 66, 104, 104, 110, 110, 123, 123, 131, 131, 147, 147, 151, 151, 188, 188, 194, 194, 207, 207, 217, 217, 243, 243, 251, 251, 268, 268, 271, 271, 297, 297, 311, 311, 332, 332, 356, 356, 394, 394, 404, 404, 449, 449, 473, 473, 479, 479, 500, 500, 544, 544, 565, 565, 619, 619, 645, 645], "q = (1/2, 1/2, 1/2)": [67, 67, 84, 84, 94, 94, 101, 101, 106, 106, 146, 146, 147, 148, 158, 158, 174, 174, 201, 201, 209, 209, 218, 218, 228, 228, 237, 237, 286, 286, 287, 287, 300, 300, 324, 324, 335, 335, 363, 363, 373, 373, 384, 384, 451, 451, 488, 488, 492, 492, 546, 546, 553, 553, 559, 559, 602, 603, 634, 635], "q = (0, 1/2, 1/2)": [72, 72, 81, 81, 82, 82, 102, 102, 113, 113, 134, 134, 170, 170, 182, 182, 185, 185, 195, 195, 196, 196, 214, 214, 234, 234, 247, 247, 257, 257, 275, 275, 304, 304, 323, 323, 356, 356, 365, 365, 370, 370, 391, 391, 468, 468, 471, 471, 495, 495, 507, 507, 531, 531, 542, 542, 639, 639, 641, 641], "q = (1/2, 0, 0)": [76, 78, 85, 93, 95, 98, 101, 107, 110, 113, 116, 128, 165, 170, 170, 178, 182, 182, 194, 196, 196, 202, 211, 211, 226, 229, 232, 241, 251, 259, 265, 275, 300, 307, 311, 319, 339, 346, 347, 350, 369, 374, 392, 396, 474, 476, 483, 487, 488, 500, 502, 515, 528, 535, 539, 545, 638, 642, 642, 644], "q = (0, 1/2, 0)": [76, 76, 81, 81, 97, 97, 108, 108, 116, 116, 125, 125, 144, 144, 179, 179, 183, 183, 192, 192, 210, 210, 218, 218, 231, 232, 248, 248, 258, 258, 289, 289, 296, 296, 317, 318, 347, 347, 367, 367, 382, 382, 392, 393, 449, 449, 479, 479, 492, 492, 511, 511, 541, 541, 552, 552, 631, 631, 639, 639], "q = (1/2, 0, 1/2)": [76, 76, 79, 79, 93, 93, 111, 112, 114, 114, 134, 134, 151, 151, 174, 174, 178, 178, 188, 188, 208, 208, 215, 216, 224, 224, 243, 243, 262, 262, 266, 266, 298, 299, 318, 318, 348, 348, 354, 354, 368, 369, 388, 388, 468, 468, 484, 484, 498, 498, 511, 511, 532, 532, 554, 554, 632, 632, 643, 643], "q = (1/2, 1/2, 0)": [78, 78, 81, 81, 94, 94, 96, 96, 111, 111, 128, 128, 162, 162, 165, 165, 193, 193, 195, 195, 204, 204, 209, 209, 232, 232, 236, 236, 276, 276, 295, 295, 300, 300, 307, 308, 340, 341, 363, 363, 377, 377, 383, 383, 470, 470, 480, 480, 500, 500, 521, 521, 549, 549, 552, 552, 621, 621, 634, 634]}, "dispersion_cm-1": {"(ζ, 0, 0)": {"ζ = 0": [0, 0, 0, 83, 94, 103, 109, 112, 129, 131, 145, 145, 146, 151, 157, 159, 171, 173, 179, 196, 208, 210, 225, 232, 244, 246, 250, 252, 253, 274, 275, 285, 293, 294, 305, 320, 330, 341, 348, 350, 384, 399, 405, 409, 436, 452, 461, 465, 484, 492, 493, 543, 544, 548, 558, 563, 599, 624, 636, 649], "ζ = 1/4*": [54, 56, 82, 85, 96, 97, 101, 117, 119, 127, 127, 134, 150, 158, 159, 163, 164, 183, 185, 190, 203, 212, 216, 234, 236, 242, 244, 248, 252, 262, 271, 275, 291, 302, 308, 316, 333, 341, 354, 355, 376, 386, 392, 402, 452, 459, 475, 482, 482, 499, 501, 529, 537, 540, 547, 551, 623, 632, 639, 648], "ζ = 1/2": [76, 78, 85, 93, 95, 98, 101, 107, 110, 113, 116, 128, 165, 170, 170, 178, 182, 182, 194, 196, 196, 202, 211, 211, 226, 229, 232, 241, 251, 259, 265, 275, 300, 307, 311, 319, 339, 346, 347, 350, 369, 374, 392, 396, 474, 476, 483, 487, 488, 500, 502, 515, 528, 535, 539, 545, 638, 642, 642, 644]}, "(0, ζ, 0)": {"ζ = 0": [0, 0, 0, 83, 94, 103, 111, 112, 129, 131, 145, 146, 148, 149, 154, 157, 171, 172, 179, 196, 210, 210, 224, 232, 239, 245, 252, 252, 254, 264, 275, 275, 294, 305, 319, 330, 339, 348, 348, 357, 376, 399, 405, 409, 436, 437, 452, 461, 465, 492, 494, 543, 547, 556, 562, 570, 599, 623, 636, 649], "ζ = 1/4*": [44, 49, 65, 87, 98, 107, 108, 109, 121, 123, 129, 137, 146, 151, 165, 168, 169, 172, 193, 198, 206, 208, 219, 229, 234, 241, 249, 251, 259, 259, 279, 286, 296, 301, 317, 319, 345, 347, 356, 367, 372, 393, 398, 404, 440, 444, 465, 467, 482, 493, 499, 522, 549, 554, 555, 560, 617, 626, 635, 647], "ζ = 1/2": [76, 76, 81, 81, 97, 97, 108, 108, 116, 116, 125, 125, 144, 144, 179, 179, 183, 183, 192, 192, 210, 210, 218, 218, 231, 232, 248, 248, 258, 258, 289, 289, 296, 296, 317, 318, 347, 347, 367, 367, 382, 382, 392, 393, 449, 449, 479, 479, 492, 492, 511, 511, 541, 541, 552, 552, 631, 631, 639, 639]}, "(0, 0, ζ)": {"ζ = 0": [0, 0, 0, 83, 94, 103, 109, 112, 129, 131, 145, 145, 147, 154, 157, 159, 171, 173, 178, 196, 208, 210, 224, 232, 241, 246, 252, 253, 257, 266, 274, 289, 293, 294, 305, 322, 330, 341, 348, 357, 384, 399, 405, 409, 435, 452, 461, 465, 467, 484, 492, 543, 544, 548, 563, 569, 599, 620, 636, 649], "ζ = 1/4*": [33, 35, 60, 81, 86, 100, 111, 116, 123, 126, 140, 145, 147, 148, 153, 155, 178, 184, 184, 194, 205, 208, 219, 235, 236, 247, 248, 256, 259, 265, 272, 280, 293, 300, 308, 315, 332, 336, 352, 357, 388, 400, 401, 408, 441, 451, 464, 470, 477, 483, 486, 530, 543, 545, 563, 568, 608, 620, 639, 648], "ζ = 1/2": [61, 61, 66, 66, 104, 104, 110, 110, 123, 123, 131, 131, 147, 147, 151, 151, 188, 188, 194, 194, 207, 207, 217, 217, 243, 243, 251, 251, 268, 268, 271, 271, 297, 297, 311, 311, 332, 332, 356, 356, 394, 394, 404, 404, 449, 449, 473, 473, 479, 479, 500, 500, 544, 544, 565, 565, 619, 619, 645, 645]}}, "density_of_states": {"bin_width_cm-1": 40, "percent_of_modes": [0, 4, 12, 7, 10, 10, 7, 8, 6, 8, 1, 5, 7, 7, 0, 5, 2]}, "mean_frequency_cm-1": 304, "mean_frequency_by_element_cm-1": {"La": 131, "Ni": 215, "Sn": 221, "O": 391}, "debye_temperature_of_the_mean_frequency_K": 583, "widest_gap_cm-1": 29, "branch_groups": [{"branches": 44, "range_cm-1": [0, 409], "kinetic_energy_percent": {"O": 47, "La": 27, "Ni": 13, "Sn": 13}}, {"branches": 12, "range_cm-1": [435, 570], "kinetic_energy_percent": {"O": 96}}, {"branches": 4, "range_cm-1": [599, 649], "kinetic_energy_percent": {"O": 96}}], "zero_point_energy_meV_per_atom": 56.6, "vibrational_free_energy_meV_per_atom": {"50 K": 56, "100 K": 54, "200 K": 44, "298 K": 24, "600 K": -72, "1000 K": -257}, "vibrational_entropy_J_per_K_mol_atoms": {"50 K": 1.6, "100 K": 5.9, "200 K": 14.9, "298 K": 22.4, "600 K": 38.0, "1000 K": 50.3}, "isochoric_heat_capacity_J_per_K_mol_atoms": {"50 K": 3.6, "100 K": 9.3, "200 K": 16.8, "298 K": 20.4, "600 K": 23.6, "1000 K": 24.4}, "isochoric_specific_heat_at_298_K_J_per_g_K": 0.369, "mean_on_site_force_constant_N_per_m": {"La": 183, "Ni": 176, "Sn": 449, "O": 164}, "rms_displacement_along_one_axis_at_298_K_Å": {"La": 0.073, "Ni": 0.066, "Sn": 0.058, "O": 0.085}, "rms_displacement_along_one_axis_at_0_K_Å": {"La": 0.034, "Ni": 0.039, "Sn": 0.029, "O": 0.058}, "rms_displacement_by_axis_at_298_K_Å": {"La": {"a": 0.072, "b": 0.074, "c": 0.072}, "Ni": {"a": 0.066, "b": 0.067, "c": 0.065}, "Sn": {"a": 0.058, "b": 0.058, "c": 0.058}, "O": {"a": 0.083, "b": 0.086, "c": 0.084}}}, "ground_state": {"method": "r²SCAN+U", "program": "dft", "energy_above_hull_meV_per_atom": 4, "magnetic_order": "antiferromagnetic"}, "notes_on_the_results": {"notes": ["The optical frequencies at Γ are without the shift of the longitudinal modes, which takes none above the highest.", "The zone's boundary is listed only where a wave doubles the cell. The softest mode there has 60% of its kinetic energy on La, 20% on Sn and 14% on O, and moves the atoms mostly along a. La moves furthest.", "The forces are those of its calculated antiferromagnetic order at 0 K."]}, "run_times": {"this_property": ["r²SCAN+U single point, 289 runs (spin-polarised): from 25 s (40 atoms, 16 k-points) to 1.7 min (80 atoms, 8 k-points) on 16 vCPUs (AMD EPYC), summing to 5.0 h.", "PBEsol+U single point, 2 runs (40 atoms, spin-polarised): 17 s (16 k-points) and 42 s (96 k-points) on 16 vCPUs (AMD EPYC).", "PBEsol+U relaxation (40 atoms, 16 k-points, spin-polarised, 5 steps): 27 s on 16 vCPUs (AMD EPYC).", "PBEsol+U single point with band energies, 2 runs (40 atoms, 96 k-points, spin-polarised): 46 s (bands at 17 k-points) and 1.9 min (bands at 92 k-points) on 16 vCPUs (AMD EPYC).", "PBEsol+U DFPT permittivity and Born charges with their ground state (40 atoms, 16 k-points, further k-points of its own for the field's response, spin-polarised): 1.7 min on 16 vCPUs (AMD EPYC).", "phonopy, phonon spectrum and thermal properties from given force constants (20 atoms): 23 s on 4 vCPUs (Intel Xeon).", "phonopy, phonon density of states from given force constants (20 atoms): 8 s on 4 vCPUs (Intel Xeon).", "phonopy, phonon dispersion from given force constants (20 atoms): 2 s on 4 vCPUs (Intel Xeon).", "Together these used 82 vCPU-hours."]}}